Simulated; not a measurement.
{"fragment": "C", "formula": "C", "face": "hexagonal MoSi₂(10-11)", "about": "Part of a network of reactions for the thermal atomic layer deposition of MoSi2 on itself. The slab was cut from the crystal at rev-vdW-DF2's lattice (a = 4.612, c = 6.600 Å), and is 6.8 Å thick, with its lowest 45% of atoms held and Si outermost. In rev-vdW-DF2 it had the lowest surface energy, by only 0.7%, of 24 endings of 6 low-index faces that aren't polar, each in its smallest cell, at chemical potentials midway between those of the film's equilibria with its two neighbouring solids. In rev-vdW-DF2's tests of this slab with Cl, CO and an adatom, a finer k-mesh than the energies' moved an energy of adsorption by up to 0.02 eV (1.5%), a wider cell (where the site was the same) by 0.02 eV (1.3%), and more held layers by 0.03 eV (2.0%), where the percentages are of those energies' mean size. The solid MoSi2 of a cycle's reactions is the usual form, against which this one's static energy is +0.028 eV an atom in rev-vdW-DF2. The film is taken to be this form of the crystal, though it may grow in another, or be amorphous.", "method": "Plane-wave PAW DFT. rev-vdW-DF2 made the structures and vibrations, from starts that learned potentials proposed, and r²SCAN+rVV10, optB88-vdW and RPBE are single points on those structures. optB88-vdW is close kin to rev-vdW-DF2, so their agreement shows little, and RPBE has no dispersion, so it binds large fragments too weakly. A star marks what is adsorbed. Each fragment is alone in its cell on a clean face, where a film that grows is crowded and rough. Energies are electronic, with no zero-point energy unless they say so. The slab is Mo18Si42, with its lowest 27 atoms held, in a cell of 1.07 nm² by 20 Å, with a dipole correction. Its k-mesh is 2×2 shifted for structures and 3×3 for energies, which are extrapolated from a Gaussian smearing of 0.2 eV. Each energy had a search for lower electronic states. rev-vdW-DF2's also tested for a magnet, and the other methods have spin only where it found one. Free molecules and solids were relaxed in rev-vdW-DF2 too, in cells and meshes of their own, and each method has one cutoff for them and the slab. Atoms count as bonded within 1.22 times the sum of their covalent radii plus 0.1 Å, and hollows of different stacking aren't told apart. Wavenumbers are with the slab held still, so by the reduced mass the stretch of a bond to one of its atoms is too low, by up to about half where that atom is much the lighter.", "search": "The learned potential PET-MAD relaxed 32 starts, which were made by docking it at random sites. Another learned potential relaxed 48 more starts. DFT relaxed 3 of the proposed structures.", "known_errors": ["Against 9 binding energies of H, O and small molecules on Ru, Rh and Ir, derived from measurements, the mean absolute error was 0.33 eV (29% of the mean size) in rev-vdW-DF2, 0.49 (43%) in r²SCAN+rVV10, 0.33 (29%) in optB88-vdW and 0.29 (25%) in RPBE. In rev-vdW-DF2, all of them were too strong. RPBE's error is mostly that of NH₃ and two alkanes, which it binds too weakly or not at all. In rev-vdW-DF2, 7 differences between them of over 0.2 eV (0.61 on average) were 25% off, and 100% had the right sign. So rev-vdW-DF2 missed our pass mark (0.2 eV and 25%, with differences under 50% off and 85% right in sign). Trends between faces are barely tested. No measured case had a halogen, a precursor or a large ligand, or was on Mo or a compound.", "A random 75 early fragments were searched again, about three times as hard and from another seed. In rev-vdW-DF2 that found a state over 0.1 eV lower (3% of a mean formation energy) in 6 of them, by at most 0.8 eV. The larger ones among them had had about 50 to 65 starts on PET-MAD, where later ones have 112."], "formation_energy_eV": {"reaction": "CH4(g) → C* + 2 H2(g)", "rev-vdW-DF2": 1.57, "r²SCAN+rVV10": 1.67, "optB88-vdW": 1.59, "RPBE": 1.94, "range": "0.37 eV, 22% of their mean size (0.10 eV without RPBE)", "signs": "agree"}, "in_rev-vdW-DF2": {"bonded": "C to 2 Mo and 3 Si", "bonds_to_the_slab_Å": {"C1–Si(s)": [1.85, 1.9, 1.9], "C1–Mo(s)": [2.3, 2.34]}, "bader_charge_e": -2.34, "work_function_eV": {"clean": 5.07, "with_it": 4.88}, "d_band_centre_of_the_bonded_atoms_when_clean_eV": -0.2, "largest_move_of_a_slab_atom_Å": 0.55, "wavenumbers_cm-1": "400 564 742", "poses_and_their_eV_above_it_on_the_structures_mesh": [["C to 2 Mo and 3 Si", 0.0], ["C to 2 Mo and 3 Si", 0.29], ["C to 1 Mo and 3 Si", 0.56]], "structure_Å": "C1 0.00 0.00 -0.16; Mo(s) 0.50 0.86 -2.28; Mo(s) 0.37 -2.02 -1.20; Si(s) -1.70 -0.29 -0.96; Si(s) -0.48 1.83 -0.05; Si(s) 1.83 -0.20 0.03"}, "run_times": ["a search for a fragment's poses with the learned potential PET-MAD (61 atoms): 60 s on 16 vCPUs (AMD EPYC).", "relaxations with a learned potential, and not DFT (61 atoms): 4 s on one shared H100.", "rev-vdW-DF2 relaxation of a slab, 4 runs (60 to 61 atoms): 35 to 82 s each on 16 vCPUs (AMD EPYC, Intel Xeon).", "rev-vdW-DF2 single point on a slab, with a search for lower electronic states, 3 runs (60 to 61 atoms): 14 to 332 s each on 16 vCPUs (AMD EPYC, Intel Xeon).", "r²SCAN+rVV10 single point on a slab, with a search for lower electronic states, 2 runs (60 to 61 atoms): 54 to 99 s each on 16 vCPUs (AMD EPYC).", "optB88-vdW single point on a slab, with a search for lower electronic states, 2 runs (60 to 61 atoms): 33 to 62 s each on 16 vCPUs (AMD EPYC, Intel Xeon).", "RPBE single point on a slab, with a search for lower electronic states, 2 runs (60 to 61 atoms): 12 to 29 s each on 16 vCPUs (AMD EPYC, Intel Xeon).", "rev-vdW-DF2 force constants of an adsorbate by finite differences in the DFT code (61 atoms): 70 s on 16 vCPUs (Intel Xeon)."]}